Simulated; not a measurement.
{"material": "amorphous SiO₂/largely crystalline HfO₂ with an oxide layer of Sr", "family": "dipole layers between amorphous silica and largely crystalline hafnia", "design": {"dopant": "Sr", "codopant": null, "share": 50}, "added_cations_1e14_per_cm2": {"Sr": 7.26}, "method": "Learned potentials made this structure. NEP89 quenched the two films, and PET-MAD relaxed them, and then, with every mass set to 25 u, melted the middle of the stack at 5000 K, held it at 3200 K for 4.5 ps, cooled it to 1400 K in 9 ps and then to 100 K, and relaxed it. r²SCAN at 500 eV (PAW, Γ point, dipole correction) then relaxed it for up to 12 steps, towards 0.12 eV/Å. Atoms tagged 0 stayed where the potentials put them, and those tagged 2 moved as one body. The undoped stacks' and crystalline oxides' values were calculated beforehand in the DFT code, with the same PAW files. A threshold shift is the vacuum step of a blank, which is the same stack with a layer of HfO₂, less this stack's.", "check_against_measurements": "This method missed its check: for six elements, differences between mean shifts were 0.32 V off, where 0.25 was allowed and predicting no change gives 0.44. That supports a large change's direction, and not its size. The other quantities are unchecked. Measured with Sr alone, in other stacks: the most negative of five caps of unknown dose (Kirsch et al., Applied Physics Letters, 2008), whose shifts were 0.25 to 0.6 V in size (Sivasubramani et al., VLSI Symposium 2007).", "limits": "There is no silicon channel, gate metal or fixed charge, and the layer was put at the interface by hand. The potentials have no explicit long-range electrostatics. PET-MAD's energies favour large dipoles more than r²SCAN's do, so it probably exaggerates differences between layers. The slab's free faces can set its gap. The melt's height is fixed by an assumed volume for each oxide, which the added thickness mostly repeats.", "note": "This is one small glass. Its step scatters from glass to glass by 0.6 to 1.2 V, depending on the layer, so only the mean of many is a prediction. A state's shares are as the DFT code divides it among the atoms, and another division would give other shares.", "zero_of_the_shifts": "The blank only adds HfO₂ to HfO₂, which should shift nothing, yet its vacuum step lies 0.26 ± 0.05 V from that of the stack with no layer, for an unknown cause. So the zero of these shifts is unsure by about that much, and those from the blank were mostly more negative than the measured ones.", "threshold_shift_of_all_cells_V": {"mean": -1.185, "standard_error": 0.085, "cells": 127, "mean_from_the_stack_with_no_layer": -0.909}, "r2SCAN": {"vacuum_step_hafnia_less_silica_eV": -0.074, "slab_gap_eV": 3.857, "highest_filled_state_shares": {"O": 0.94, "Si": 0.0, "Hf": 0.03, "Sr": 0.02}, "lowest_empty_state_shares": {"O": 0.64, "Si": 0.17, "Hf": 0.02, "Sr": 0.18}, "threshold_shift_V": -1.511, "largest_force_left_eV_per_angstrom": 0.967, "dopants": {"Sr": {"effective_coordination_number": 5.2, "oxygen_bond_angstrom": 2.5, "share_of_its_oxygens_on_Si": 0.55, "share_of_its_oxygens_on_Hf": 0.48}}, "Si_O_Si_bridges": 44, "oxygens_on_one_Si": 9, "O_O_bonds": 0}, "structure_from_the_learned_potentials": {"cell_angstrom": [10.5, 10.5, 29.0], "elements": "O O Si O O O O Si O O O Si O O O Si O Si Si O O O O O O O Si O Si Si O O O Si O O Si O Si O Si O O O O Si O O Si O Si O O O O Si O O Si O O Si Si O O Si Si O Si Si O O O Hf O Hf O Hf Hf Hf Hf Hf O O O O O Hf O O O O O O O Hf O Hf O Hf O Hf O O Hf O Hf O Hf O O O Hf O O O O Hf O O O O O Hf O Hf Hf O O O Hf O Hf O O O O Hf O Hf O O O O O O O Sr Sr Sr Sr O Sr O O Sr O O Sr Sr", "tags": "0111011001111001111101001101100101010000011001100000110001111011000011011112221212222212111212112221222111221211112221221212112112111111222221211111111111111111", "positions_angstrom": [[8.967, 6.445, 8.229], [8.299, 2.49, 11.886], [2.358, 3.079, 12.04], [5.09, 6.689, 9.874], [9.405, 0.626, 8.115], [7.974, 5.817, 12.602], [9.114, 4.839, 10.249], [9.169, 3.607, 6.36], [5.308, 5.463, 5.402], [5.717, 4.127, 14.398], [8.774, 8.34, 12.531], [8.622, 9.705, 13.386], [4.38, 10.307, 11.574], [7.286, 8.563, 7.993], [1.901, 3.538, 7.642], [0.707, 0.347, 12.09], [8.066, 0.301, 10.257], [2.022, 4.324, 9.093], [9.468, 10.427, 9.552], [2.781, 9.468, 9.737], [4.008, 9.13, 7.482], [3.656, 4.69, 9.191], [6.119, 5.39, 7.834], [0.86, 5.498, 8.903], [1.819, 9.609, 12.235], [4.283, 3.017, 16.395], [3.455, 10.267, 8.478], [4.939, 5.444, 12.138], [3.121, 9.303, 11.3], [6.698, 5.622, 6.282], [3.082, 10.198, 5.32], [0.156, 0.372, 10.565], [2.336, 0.606, 7.654], [7.51, 1.186, 11.496], [7.866, 4.524, 5.935], [1.423, 1.708, 12.502], [9.377, 0.523, 6.488], [7.292, 7.122, 5.927], [1.704, 3.716, 6.04], [3.676, 7.601, 5.186], [1.979, 0.696, 6.059], [3.57, 7.806, 11.782], [6.148, 7.744, 12.19], [3.804, 6.419, 7.366], [4.608, 0.813, 9.0], [4.416, 4.676, 13.555], [6.03, 1.765, 11.024], [8.884, 2.026, 6.036], [8.414, 7.812, 8.904], [9.402, 3.874, 7.946], [4.685, 5.792, 8.557], [0.396, 0.261, 5.911], [1.64, 3.731, 10.565], [3.781, 3.301, 12.964], [2.661, 4.949, 5.477], [9.754, 5.168, 8.85], [0.123, 4.007, 5.678], [1.526, 4.115, 13.061], [5.725, 2.939, 15.588], [3.84, 8.895, 15.835], [7.774, 7.315, 10.316], [7.172, 8.71, 6.359], [7.742, 7.243, 11.94], [3.351, 2.128, 10.912], [8.358, 9.813, 5.99], [4.127, 9.036, 5.865], [3.829, 6.07, 5.784], [2.122, 2.226, 5.483], [4.918, 6.928, 11.488], [4.566, 1.181, 10.626], [5.762, 9.239, 5.693], [9.608, 8.838, 9.273], [5.837, 2.024, 18.607], [7.309, 3.375, 18.435], [2.07, 4.431, 18.113], [3.883, 9.467, 22.279], [0.381, 5.586, 23.759], [2.13, 1.631, 23.382], [3.87, 8.4, 17.806], [7.378, 4.223, 22.289], [5.518, 5.972, 19.644], [2.131, 6.883, 23.387], [9.121, 5.634, 21.807], [7.383, 8.031, 23.814], [9.118, 0.383, 21.796], [0.38, 8.029, 23.809], [3.896, 9.657, 20.177], [0.38, 4.22, 22.284], [2.238, 1.965, 18.12], [0.195, 6.362, 15.81], [0.385, 1.643, 19.747], [5.633, 8.353, 21.998], [5.735, 7.231, 17.927], [2.13, 5.632, 21.803], [0.452, 9.684, 20.179], [0.218, 7.789, 17.243], [7.378, 2.778, 23.811], [7.38, 9.469, 22.279], [9.127, 3.107, 21.995], [9.142, 5.842, 19.624], [9.13, 8.353, 21.995], [0.379, 9.468, 22.28], [7.375, 0.336, 23.753], [0.328, 4.507, 20.12], [7.321, 8.426, 18.479], [3.839, 1.693, 19.981], [9.126, 1.632, 23.381], [5.629, 3.106, 21.997], [2.161, 0.489, 19.673], [5.632, 5.635, 21.805], [8.659, 1.863, 18.551], [3.786, 7.018, 19.59], [0.387, 3.098, 18.364], [5.676, 9.723, 18.07], [3.882, 0.333, 23.752], [2.132, 3.104, 21.992], [0.381, 2.776, 23.804], [9.33, 0.271, 19.678], [5.628, 0.384, 21.793], [3.881, 8.028, 23.809], [7.425, 4.453, 20.15], [2.131, 8.354, 21.995], [7.382, 7.049, 19.949], [5.632, 6.882, 23.392], [8.105, 9.487, 14.866], [3.934, 3.15, 18.528], [5.628, 1.629, 23.382], [0.194, 2.537, 16.445], [5.567, 4.558, 18.26], [0.372, 0.336, 23.752], [5.44, 0.38, 19.714], [2.206, 7.143, 17.569], [2.073, 5.912, 19.502], [7.398, 0.101, 12.706], [0.667, 9.182, 15.952], [0.304, 6.957, 19.306], [7.377, 5.586, 23.769], [9.129, 6.884, 23.391], [3.877, 2.776, 23.811], [3.881, 4.22, 22.286], [2.128, 0.381, 21.799], [6.038, 1.444, 15.106], [3.88, 5.586, 23.761], [3.828, 4.5, 20.126], [9.017, 9.631, 18.026], [7.144, 3.385, 16.376], [8.705, 7.079, 17.699], [8.651, 1.018, 16.194], [6.899, 4.245, 10.854], [1.856, 4.379, 15.558], [2.099, 0.59, 16.14], [2.476, 9.835, 18.089], [2.105, 7.685, 14.585], [3.546, 5.713, 14.386], [9.141, 4.473, 18.087], [8.369, 5.575, 15.886], [10.029, 0.029, 13.181], [7.368, 9.886, 20.106], [9.916, 4.179, 12.263], [5.654, 9.764, 14.461]]}, "structure_after_r2SCAN": {"cell_angstrom": [10.5, 10.5, 29.0], "elements": "O O Si O O O O Si O O O Si O O O Si O Si Si O O O O O O O Si O Si Si O O O Si O O Si O Si O Si O O O O Si O O Si O Si O O O O Si O O Si O O Si Si O O Si Si O Si Si O O O Hf O Hf O Hf Hf Hf Hf Hf O O O O O Hf O O O O O O O Hf O Hf O Hf O Hf O O Hf O Hf O Hf O O O Hf O O O O Hf O O O O O Hf O Hf Hf O O O Hf O Hf O O O O Hf O Hf O O O O O O O Sr Sr Sr Sr O Sr O O Sr O O Sr Sr", "tags": "0111011001111001111101001101100101010000011001100000110001111011000011011112221212222212111212112221222111221211112221221212112112111111222221211111111111111111", "positions_angstrom": [[8.967, 6.445, 8.229], [8.439, 2.433, 11.851], [2.467, 3.208, 11.971], [5.041, 6.784, 9.806], [9.405, 0.626, 8.115], [8.215, 5.913, 12.65], [9.104, 4.841, 10.251], [9.169, 3.607, 6.36], [5.308, 5.463, 5.402], [6.066, 4.222, 13.738], [8.805, 8.409, 12.423], [8.72, 9.739, 13.319], [4.421, 10.377, 11.508], [7.286, 8.563, 7.993], [1.901, 3.538, 7.642], [0.779, 0.496, 12.03], [8.169, 0.196, 10.319], [2.022, 4.322, 9.067], [9.55, 10.408, 9.54], [2.781, 9.47, 9.723], [4.008, 9.13, 7.482], [3.644, 4.704, 9.178], [6.119, 5.39, 7.834], [0.86, 5.498, 8.903], [1.913, 9.796, 12.22], [5.103, 3.305, 16.001], [3.455, 10.267, 8.478], [4.716, 5.364, 11.9], [3.172, 9.374, 11.275], [6.698, 5.622, 6.282], [3.082, 10.198, 5.32], [0.271, 0.424, 10.487], [2.336, 0.606, 7.654], [7.611, 1.147, 11.5], [7.866, 4.524, 5.935], [1.434, 1.907, 12.469], [9.377, 0.523, 6.488], [7.292, 7.122, 5.927], [1.704, 3.716, 6.04], [3.676, 7.601, 5.186], [1.979, 0.696, 6.059], [3.601, 7.887, 11.786], [6.166, 7.558, 12.17], [3.804, 6.419, 7.366], [4.608, 0.813, 9.0], [4.516, 4.7, 13.448], [6.165, 1.737, 10.97], [8.884, 2.026, 6.036], [8.414, 7.812, 8.904], [9.402, 3.874, 7.946], [4.685, 5.792, 8.557], [0.396, 0.261, 5.911], [1.64, 3.531, 10.414], [3.702, 3.277, 13.26], [2.661, 4.949, 5.477], [9.754, 5.168, 8.85], [0.123, 4.007, 5.678], [1.75, 4.556, 12.66], [6.503, 3.46, 15.14], [4.235, 9.641, 15.61], [7.766, 7.319, 10.293], [7.172, 8.71, 6.359], [7.788, 7.253, 11.904], [3.625, 2.354, 11.002], [8.358, 9.813, 5.99], [4.127, 9.036, 5.865], [3.829, 6.07, 5.784], [2.122, 2.226, 5.483], [4.874, 6.906, 11.427], [4.667, 1.237, 10.605], [5.762, 9.239, 5.693], [9.644, 8.817, 9.246], [6.547, 2.798, 18.255], [7.95, 4.14, 17.826], [2.6, 5.15, 17.546], [4.432, 10.182, 21.755], [0.93, 6.3, 23.235], [2.679, 2.345, 22.859], [4.278, 9.168, 17.598], [7.927, 4.938, 21.765], [6.059, 6.651, 19.134], [2.68, 7.597, 22.863], [9.67, 6.348, 21.284], [7.932, 8.746, 23.29], [9.668, 1.097, 21.272], [0.93, 8.743, 23.286], [4.461, 10.344, 19.57], [0.93, 4.934, 21.761], [2.785, 2.703, 17.647], [0.61, 7.278, 15.403], [0.937, 2.399, 19.331], [6.183, 9.067, 21.474], [6.225, 8.014, 17.508], [2.679, 6.347, 21.28], [0.972, 10.434, 19.672], [0.681, 8.67, 16.877], [7.927, 3.493, 23.288], [7.929, 10.184, 21.756], [9.676, 3.821, 21.472], [9.68, 6.561, 19.123], [9.679, 9.067, 21.471], [0.929, 10.183, 21.757], [7.924, 1.051, 23.23], [0.898, 5.21, 19.6], [7.854, 9.123, 18.05], [4.429, 2.395, 19.433], [9.675, 2.347, 22.858], [6.178, 3.821, 21.474], [2.688, 1.262, 19.179], [6.181, 6.35, 21.282], [9.324, 2.6, 17.962], [4.29, 7.69, 19.157], [0.912, 3.788, 17.894], [6.263, 10.522, 17.522], [4.431, 1.048, 23.228], [2.681, 3.818, 21.469], [0.93, 3.491, 23.281], [9.884, 1.033, 19.197], [6.177, 1.098, 21.27], [4.43, 8.742, 23.286], [7.987, 5.174, 19.581], [2.68, 9.068, 21.471], [7.895, 7.777, 19.509], [6.181, 7.597, 22.868], [8.432, 9.414, 14.849], [4.532, 3.849, 17.998], [6.178, 2.344, 22.858], [0.774, 3.151, 15.954], [6.119, 5.284, 17.711], [0.922, 1.05, 23.228], [6.041, 1.134, 19.197], [2.682, 7.909, 17.15], [2.567, 6.579, 18.981], [7.425, 0.109, 12.756], [1.086, 10.073, 15.539], [0.836, 7.697, 18.885], [7.926, 6.301, 23.246], [9.678, 7.598, 22.867], [4.426, 3.49, 23.288], [4.43, 4.934, 21.762], [2.677, 1.095, 21.276], [7.208, 2.08, 14.841], [4.43, 6.3, 23.237], [4.386, 5.188, 19.596], [9.628, 10.291, 17.588], [7.684, 4.383, 15.79], [9.227, 7.794, 17.32], [9.655, 1.351, 15.678], [6.945, 4.23, 11.167], [1.814, 5.166, 15.103], [2.751, 1.377, 15.611], [2.786, 10.548, 17.646], [2.741, 8.261, 14.479], [3.936, 5.883, 14.329], [9.772, 5.21, 17.548], [8.74, 6.65, 15.281], [10.05, 0.157, 13.046], [7.93, 10.622, 19.592], [10.04, 4.143, 12.201], [6.255, 10.488, 15.014]]}, "run_times": ["melt and quench of 2 cells with the learned potential PET-MAD, 64 runs (160 atoms): 2,060 to 5,392 s each on 4 vCPUs (AMD EPYC, Intel Xeon).", "r²SCAN relaxation, 127 runs (160 atoms): 83 to 706 s each on 16 vCPUs (AMD EPYC, Intel Xeon).", "HSE06 single point, 4 runs (160 atoms): 406 to 810 s each on 16 vCPUs (AMD EPYC, Intel Xeon)."]}